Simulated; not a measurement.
{"material": "amorphous SiO₂/largely crystalline HfO₂ with an oxide layer of 75% Gd and 25% B", "family": "dipole layers between amorphous silica and largely crystalline hafnia", "design": {"dopant": "B", "codopant": "Gd", "share": 75}, "added_cations_1e14_per_cm2": {"B": 1.81, "Gd": 5.44}, "method": "Learned potentials made this structure. NEP89 quenched the two films, and PET-MAD relaxed them, and then, with every mass set to 25 u, melted the middle of the stack at 5000 K, held it at 3200 K for 4.5 ps, cooled it to 1400 K in 9 ps and then to 100 K, and relaxed it. r²SCAN in VASP at 420 eV (PAW, Γ point, dipole correction) then relaxed it for up to 12 steps, towards 0.12 eV/Å. Atoms tagged 0 stayed where the potentials put them, and those tagged 2 moved as one body. A threshold shift is the vacuum step of a blank, which is the same stack with a layer of HfO₂, less this stack's. The learned potential is poor for open 4f shells, so it melted Y in place of Gd, and only the DFT relaxation tells the two apart. There Gd is trivalent, with its 4f electrons held in the core, so their levels are left out of the gap. Our DFT code has no PAW file of Eu, Gd or Yb with 4f in the core, so VASP calculated these cells. The undoped ones are our DFT code's.", "check_against_measurements": "This method missed its check: for six elements, differences between mean shifts were 0.32 V off, where 0.25 was allowed and predicting no change gives 0.44. That supports a large change's direction, and not its size. The other quantities are unchecked. No measured shift was compared for B. Measured with Gd alone, in other stacks: about −0.35 V from a cap of unknown dose, though +0.11 V without the gate's silicon overlayer (Caraveo-Frescas et al., Applied Physics Letters, 2012).", "limits": "There is no silicon channel, gate metal or fixed charge, and the layer was put at the interface by hand. The potentials have no explicit long-range electrostatics. PET-MAD's energies favour large dipoles more than r²SCAN's do, so it probably exaggerates differences between layers. The slab's free faces can set its gap. The melt's height is fixed by an assumed volume for each oxide, which the added thickness mostly repeats.", "note": "This is one small glass. Its step scatters from glass to glass by 0.6 to 1.2 V, depending on the layer, so only the mean of many is a prediction. A state's shares are of its weight inside VASP's PAW spheres, and another division would give other shares.", "zero_of_the_shifts": "The blank only adds HfO₂ to HfO₂, which should shift nothing, yet its vacuum step lies 0.26 ± 0.05 V from that of the stack with no layer, for an unknown cause. So the zero of these shifts is unsure by about that much, and those from the blank were mostly more negative than the measured ones.", "threshold_shift_of_all_cells_V": {"mean": -0.361, "standard_error": 0.087, "cells": 128, "mean_from_the_stack_with_no_layer": -0.096}, "r2SCAN": {"vacuum_step_hafnia_less_silica_eV": 0.3, "slab_gap_eV": 3.715, "highest_filled_state_shares": {"O": 0.95, "Si": 0.0, "Hf": 0.05, "Gd": 0.0, "B": 0.0}, "lowest_empty_state_shares": {"O": 0.48, "Si": 0.38, "Hf": 0.0, "Gd": 0.13, "B": 0.0}, "threshold_shift_V": -1.918, "largest_force_left_eV_per_angstrom": 0.121, "dopants": {"B": {"effective_coordination_number": 2.98, "oxygen_bond_angstrom": 1.378, "share_of_its_oxygens_on_Si": 0.17, "share_of_its_oxygens_on_Hf": 0.83}, "Gd": {"effective_coordination_number": 4.8, "oxygen_bond_angstrom": 2.251, "share_of_its_oxygens_on_Si": 0.4, "share_of_its_oxygens_on_Hf": 0.64}}, "Si_O_Si_bridges": 42, "oxygens_on_one_Si": 11, "O_O_bonds": 0}, "structure_from_the_learned_potentials": {"cell_angstrom": [10.5, 10.5, 29.0], "elements": "O O O O O O Si Si O Si Si O Si Si O O O Si O O O O O Si O Si O O O O O O Si O O Si Si Si O Si O O O O Si O O O Si O O Si Si Si O Si O O O Si O Si O O O Si O O O Si O O O Hf O Hf O O Hf O O O O O Hf Hf O O O O O O Hf O Hf O O O O Hf O O O O O O Hf Hf Hf Hf O O Hf O O O Hf Hf O O O Hf O O O Hf Hf Hf O Hf O O O Hf Hf O O Hf O O O O O Hf Gd O O O O O Gd Gd O Gd O O O Gd O B O B O Gd", "tags": "01001011010111000000111110000110010111011001010100001110001000111111111121122112221212221211211211112221111212112222212221212222212112111211211111111111111111111111", "positions_angstrom": [[6.141, 8.973, 7.317], [10.403, 2.816, 12.022], [9.391, 1.949, 9.077], [10.166, 5.298, 6.271], [0.94, 7.762, 9.914], [6.963, 2.756, 8.429], [8.338, 3.197, 9.159], [8.482, 6.825, 12.701], [1.742, 6.793, 5.499], [4.45, 8.784, 10.509], [8.683, 5.002, 6.877], [9.039, 0.663, 11.128], [8.975, 2.117, 11.867], [9.045, 7.114, 15.684], [5.403, 3.307, 6.472], [3.148, 7.397, 7.676], [1.824, 9.548, 8.0], [3.17, 6.574, 6.271], [3.683, 3.306, 8.449], [4.172, 9.455, 9.066], [5.901, 9.312, 11.062], [8.214, 5.199, 12.661], [6.099, 0.733, 14.672], [3.467, 3.223, 10.063], [4.63, 7.177, 10.283], [0.199, 6.823, 6.021], [8.494, 9.266, 6.593], [4.538, 7.1, 5.542], [6.724, 8.22, 5.022], [8.13, 1.954, 13.206], [2.053, 4.123, 12.917], [7.877, 6.436, 6.656], [0.592, 8.653, 8.587], [4.087, 2.012, 10.914], [10.077, 9.801, 9.07], [9.039, 0.41, 9.517], [0.558, 6.912, 11.287], [6.432, 8.947, 12.539], [7.638, 0.006, 8.831], [7.027, 4.427, 11.867], [1.4, 7.156, 12.609], [3.407, 5.007, 6.522], [8.854, 4.558, 8.45], [1.865, 3.047, 10.458], [5.357, 8.448, 5.96], [5.951, 3.688, 12.71], [4.016, 9.436, 6.302], [3.927, 10.121, 15.688], [8.147, 7.855, 5.811], [7.968, 3.675, 6.191], [6.979, 1.038, 6.484], [7.304, 10.127, 7.304], [7.65, 0.657, 14.126], [5.101, 5.691, 9.946], [7.626, 9.896, 13.088], [4.506, 4.257, 7.438], [0.11, 7.644, 7.423], [5.345, 5.358, 8.352], [5.161, 9.054, 13.538], [3.329, 9.028, 7.75], [9.567, 7.525, 5.043], [6.842, 2.643, 6.819], [8.054, 3.235, 10.874], [6.996, 7.436, 12.542], [9.455, 7.271, 11.502], [5.309, 9.799, 14.981], [3.986, 4.686, 10.572], [3.265, 9.286, 11.444], [6.537, 5.325, 10.619], [1.103, 3.924, 11.651], [0.539, 5.274, 10.972], [9.123, 7.346, 14.085], [10.388, 3.612, 23.977], [0.288, 5.119, 17.615], [8.702, 5.254, 18.31], [10.386, 10.302, 22.451], [5.137, 9.184, 22.164], [7.037, 3.888, 16.501], [5.048, 6.563, 19.708], [5.136, 6.462, 21.965], [5.137, 3.932, 22.155], [6.885, 3.613, 23.974], [3.38, 10.308, 20.336], [8.636, 9.187, 22.158], [4.966, 0.956, 19.79], [6.887, 5.051, 22.445], [10.389, 6.418, 23.916], [10.384, 1.169, 23.928], [5.349, 10.201, 18.25], [1.636, 9.182, 22.16], [5.201, 7.572, 17.919], [3.562, 5.062, 20.286], [1.636, 7.71, 23.548], [2.706, 0.718, 17.744], [3.341, 3.814, 18.793], [8.638, 3.937, 22.162], [8.37, 10.122, 18.313], [2.76, 1.231, 13.713], [10.481, 5.596, 20.324], [10.263, 9.359, 17.682], [5.144, 1.211, 21.967], [8.637, 6.464, 21.962], [3.384, 8.858, 23.978], [7.02, 7.717, 19.544], [3.426, 7.67, 19.847], [1.768, 6.258, 18.29], [6.839, 3.981, 18.535], [1.637, 2.463, 23.553], [8.647, 6.493, 19.871], [5.136, 7.711, 23.551], [0.958, 9.783, 16.116], [6.852, 0.297, 20.375], [10.389, 5.049, 22.445], [3.387, 6.416, 23.92], [1.641, 6.459, 21.962], [10.385, 8.859, 23.975], [3.387, 10.296, 22.45], [6.796, 8.9, 17.856], [6.886, 6.419, 23.919], [6.887, 8.86, 23.977], [8.638, 1.217, 21.967], [1.733, 0.764, 19.525], [1.639, 3.93, 22.158], [3.284, 7.444, 15.979], [3.388, 3.61, 23.975], [3.388, 5.048, 22.445], [8.636, 7.714, 23.547], [5.138, 2.465, 23.549], [3.389, 1.168, 23.92], [8.698, 0.909, 19.808], [1.633, 1.21, 21.97], [8.265, 2.533, 18.757], [0.852, 2.327, 15.75], [6.887, 10.302, 22.452], [2.26, 0.77, 15.733], [10.419, 0.079, 20.437], [6.835, 5.164, 20.242], [8.637, 2.464, 23.554], [3.15, 2.241, 19.932], [1.363, 3.584, 18.35], [6.891, 1.17, 23.927], [8.631, 8.32, 16.673], [3.12, 2.863, 15.868], [1.417, 7.238, 19.919], [2.561, 0.722, 11.722], [10.478, 0.899, 18.183], [8.632, 0.592, 15.358], [1.503, 4.639, 15.931], [7.789, 6.002, 15.8], [9.361, 4.186, 16.102], [5.132, 6.381, 16.02], [2.072, 6.342, 14.569], [0.02, 6.702, 16.182], [9.35, 2.051, 16.698], [9.958, 7.826, 19.149], [1.481, 9.141, 18.845], [6.153, 8.73, 15.864], [3.395, 8.896, 17.682], [5.343, 2.692, 18.832], [1.818, 3.322, 15.864], [5.012, 5.107, 18.092], [8.094, 4.675, 16.137], [4.057, 5.306, 14.517], [3.99, 3.343, 13.717]]}, "structure_after_r2SCAN": {"cell_angstrom": [10.5, 10.5, 29.0], "elements": "O O O O O O Si Si O Si Si O Si Si O O O Si O O O O O Si O Si O O O O O O Si O O Si Si Si O Si O O O O Si O O O Si O O Si Si Si O Si O O O Si O Si O O O Si O O O Si O O O Hf O Hf O O Hf O O O O O Hf Hf O O O O O O Hf O Hf O O O O Hf O O O O O O Hf Hf Hf Hf O O Hf O O O Hf Hf O O O Hf O O O Hf Hf Hf O Hf O O O Hf Hf O O Hf O O O O O Hf Gd O O O O O Gd Gd O Gd O O O Gd O B O B O Gd", "tags": "01001011010111000000111110000110010111011001010100001110001000111111111121122112221212221211211211112221111212112222212221212222212112111211211111111111111111111111", "positions_angstrom": [[6.141, 8.973, 7.317], [10.465, 2.824, 11.995], [9.391, 1.949, 9.077], [10.166, 5.298, 6.271], [0.982, 7.755, 9.877], [6.963, 2.756, 8.429], [8.346, 3.198, 9.159], [8.533, 6.922, 12.669], [1.742, 6.793, 5.499], [4.478, 8.8, 10.511], [8.683, 5.002, 6.877], [9.083, 0.686, 11.124], [9.031, 2.148, 11.849], [9.185, 7.215, 15.623], [5.403, 3.307, 6.472], [3.148, 7.397, 7.676], [1.824, 9.548, 8.0], [3.17, 6.574, 6.271], [3.683, 3.306, 8.449], [4.172, 9.455, 9.066], [5.937, 9.341, 11.024], [8.296, 5.287, 12.624], [6.169, 0.824, 14.616], [3.471, 3.242, 10.065], [4.667, 7.193, 10.273], [0.199, 6.823, 6.021], [8.494, 9.266, 6.593], [4.538, 7.1, 5.542], [6.724, 8.22, 5.022], [8.185, 2.018, 13.178], [2.122, 4.151, 12.849], [7.877, 6.436, 6.656], [0.592, 8.653, 8.587], [4.045, 2.026, 10.939], [10.077, 9.801, 9.07], [9.042, 0.41, 9.522], [0.57, 6.943, 11.258], [6.474, 9.011, 12.51], [7.638, 0.006, 8.831], [7.116, 4.493, 11.846], [1.438, 7.226, 12.544], [3.407, 5.007, 6.522], [8.854, 4.558, 8.45], [1.859, 3.127, 10.387], [5.357, 8.448, 5.96], [6.066, 3.713, 12.675], [4.016, 9.436, 6.302], [4.028, 10.213, 15.663], [8.147, 7.855, 5.811], [7.968, 3.675, 6.191], [6.979, 1.038, 6.484], [7.304, 10.127, 7.304], [7.719, 0.71, 14.087], [5.14, 5.708, 9.949], [7.672, 9.967, 13.027], [4.506, 4.257, 7.438], [0.11, 7.644, 7.423], [5.345, 5.358, 8.352], [5.215, 9.131, 13.517], [3.329, 9.028, 7.75], [9.567, 7.525, 5.043], [6.842, 2.643, 6.819], [8.119, 3.279, 10.859], [7.028, 7.493, 12.516], [9.48, 7.355, 11.442], [5.399, 9.884, 14.956], [4.042, 4.686, 10.574], [3.302, 9.306, 11.452], [6.596, 5.358, 10.585], [1.132, 3.966, 11.621], [0.515, 5.307, 10.969], [9.181, 7.497, 14.024], [10.564, 3.689, 23.866], [0.486, 5.252, 17.552], [8.863, 5.375, 18.21], [10.562, 10.38, 22.34], [5.313, 9.261, 22.053], [7.287, 3.91, 16.435], [5.206, 6.636, 19.632], [5.312, 6.539, 21.854], [5.313, 4.01, 22.044], [7.061, 3.69, 23.863], [3.566, 10.385, 20.251], [8.812, 9.265, 22.048], [5.138, 1.03, 19.708], [7.062, 5.128, 22.334], [10.565, 6.496, 23.806], [10.56, 1.246, 23.817], [5.508, 10.282, 18.172], [1.812, 9.26, 22.049], [5.38, 7.642, 17.858], [3.763, 5.129, 20.172], [1.812, 7.787, 23.437], [2.861, 0.823, 17.713], [3.588, 3.844, 18.703], [8.814, 4.014, 22.051], [8.508, 10.275, 18.197], [2.807, 1.254, 13.718], [10.656, 5.708, 20.19], [10.396, 9.482, 17.684], [5.32, 1.288, 21.856], [8.813, 6.542, 21.851], [3.56, 8.936, 23.868], [7.182, 7.814, 19.48], [3.581, 7.728, 19.784], [1.856, 6.537, 18.149], [7.022, 4.076, 18.456], [1.813, 2.54, 23.442], [8.802, 6.598, 19.779], [5.312, 7.789, 23.44], [1.085, 9.863, 16.112], [7.027, 0.362, 20.277], [10.565, 5.126, 22.334], [3.563, 6.493, 23.809], [1.817, 6.537, 21.851], [10.561, 8.937, 23.864], [3.562, 10.374, 22.339], [6.954, 8.994, 17.806], [7.062, 6.496, 23.808], [7.063, 8.938, 23.866], [8.814, 1.294, 21.856], [1.896, 0.844, 19.492], [1.814, 4.007, 22.047], [3.482, 7.543, 15.878], [3.564, 3.687, 23.864], [3.564, 5.126, 22.334], [8.812, 7.792, 23.436], [5.314, 2.542, 23.438], [3.565, 1.245, 23.809], [8.858, 1.011, 19.735], [1.809, 1.287, 21.859], [8.438, 2.661, 18.747], [0.997, 2.426, 15.746], [7.063, 10.38, 22.341], [2.365, 0.849, 15.753], [10.565, 0.156, 20.348], [7.01, 5.254, 20.147], [8.813, 2.542, 23.443], [3.35, 2.307, 19.856], [1.623, 3.767, 18.263], [7.067, 1.247, 23.816], [8.789, 8.384, 16.663], [3.278, 2.923, 15.859], [1.56, 7.373, 19.857], [2.483, 0.724, 11.752], [10.64, 1.03, 18.147], [8.746, 0.636, 15.278], [1.7, 4.738, 15.889], [7.957, 6.072, 15.732], [9.588, 4.302, 16.043], [5.316, 6.436, 15.938], [2.21, 6.444, 14.506], [0.169, 6.77, 16.045], [9.441, 2.14, 16.641], [10.083, 7.975, 19.13], [1.619, 9.279, 18.833], [6.31, 8.856, 15.812], [3.54, 8.953, 17.65], [5.556, 2.763, 18.763], [1.978, 3.412, 15.865], [5.209, 5.17, 17.993], [8.311, 4.758, 16.083], [4.191, 5.358, 14.42], [4.088, 3.361, 13.667]]}, "run_times": ["melt and quench of 2 cells with the learned potential PET-MAD, 64 runs (164 atoms): 2,567 to 9,556 s each on 4 vCPUs (AMD EPYC, Intel Xeon).", "r²SCAN relaxation in VASP, 128 runs (164 atoms): 756 to 5,720 s each on 16 vCPUs (AMD EPYC, Intel Xeon).", "HSE06 single point in VASP, 4 runs (164 atoms): 1,456 to 2,248 s each on 16 vCPUs (AMD EPYC, Intel Xeon)."]}